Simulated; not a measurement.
{"formula": "LaBiO3", "space_group": "R-3", "property": "spin–orbit splittings at the band edges", "method": {"name": "r²SCAN with spin–orbit coupling", "program": "dft", "known_error": "In our tests on 11 semiconductors with no atom heavier than tellurium, r²SCAN's split-off energies were typically 5% under the measured ones (in Carrier and Wei, arXiv:cond-mat/0403409), while its gaps are usually too narrow, and its spin splittings have had only one test against measurement (Sakano et al., arXiv:1205.3005)."}, "notes": ["The bands, and so the gap, were made self-consistent with spin–orbit coupling, with no atom moved.", "The crystal has an inversion, which with time reversal keeps every level twofold, so no band's spins are split.", "Coordinates of k are in the reciprocal axes of the conventional cell.", "The remaining notes are on the crystal's structure and ground state.", "With spin–orbit coupling a gap in r²SCAN is usually too narrow, so it needn't be nearer the real one than the gap without."], "caution": "The crystal's structure or ground state is in some doubt; see the notes after the results.", "structure": {"cell": {"a": 6.328, "c": 14.963}, "sites": [["La", "6c", 0, 0, 0.1304], ["Bi", "6c", 0, 0, 0.3525], ["O", "18f", 0.0354, 0.2782, 0.7429]], "relaxed_in": "r²SCAN", "starting_structure": "a calculated one from the Alexandria database"}, "values": {"r²SCAN_gap_without_the_coupling_eV": 3.33, "r²SCAN_gap_with_the_coupling_eV": 3.16, "valence_top_at": "zone-boundary point k = (0, 0, 1.5)", "conduction_bottom_at": "zone-boundary point k = (0, 0, 1.5)", "valence_spin_splitting_meV": 0, "valence_spin_splitting_coefficient_α_eV_Å": 0, "conduction_spin_splitting_meV": 0, "conduction_spin_splitting_coefficient_α_eV_Å": 0}, "ground_state": {"method": "r²SCAN", "program": "dft", "energy_above_hull_meV_per_atom": 84, "magnetic_order": "none"}, "notes_on_the_results": {"notes": ["Without the coupling, neither edge is a threefold level that lies clear of the other bands, so no split-off energy is given.", "The remaining notes are on the crystal's structure and ground state.", "Another structure of this formula, one built by analogy with a form of LaAsO₃, in space group P2_1/m, lies 5 meV per atom below the crystal.", "Without spin–orbit coupling, a wide gap in r²SCAN of an oxide of Bi is typically within about 10% of the measured edge of absorption."]}, "run_times": {"this_property": ["r²SCAN+SOC single point with band energies (10 atoms, 4×4×4 k-mesh, with a search for the band edges over many further k-points): 8 s on 16 vCPUs (AMD EPYC)."]}}